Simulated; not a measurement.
{"formula": "KSb2O4(PO4)", "space_group": "C2/c", "property": "Mössbauer parameters", "of": {"nucleus": "121Sb"}, "method": {"name": "r²SCAN", "program": "dft", "known_error": "In our tests its isomer shifts missed 16 measured ones by 0.5 mm/s on average, and its quadrupole couplings missed 83 measured ones of various elements, three of them Sb's, by 10% in the median."}, "notes": ["The parameters are for atoms at rest. Velocities are for the γ ray of 37.13 keV. The coupling is eQVzz, for the ground level's tabulated quadrupole moment Q of −543 mb (Stone, IAEA, INDC(NDS)-0833, 2021). A site's number counts its element's sites in the structure's order.", "The isomer shift is against InSb, from the density at the nucleus by a straight line that is fitted to the measured shifts of 16 sites. In our tests that line put InSb itself at +0.47 mm/s, and not at zero. How well it ranks similar crystals hasn't been tested.", "Spin–orbit coupling is left out, which can move the gradients at and beside Sb. In our tests it moved some heavy elements' by next to nothing, and Bi's in Bi₂Se₃ by over half.", "The remaining notes are on the crystal's structure and ground state.", "The gap in r²SCAN is typically 20 to 30% too narrow, by our tests."], "values": {"sites": {"Sb1": {"isomer_shift_mm_per_s": 8.33, "quadrupole_coupling_mm_per_s": 5.3, "Vzz_1e21_V_per_m2": -12.1, "asymmetry": 0.27, "Vzz_axis": "at 17° to its shortest bond (to O)"}, "Sb2": {"isomer_shift_mm_per_s": 8.65, "quadrupole_coupling_mm_per_s": -7.94, "Vzz_1e21_V_per_m2": 18.1, "asymmetry": 0.25, "Vzz_axis": "towards a neighbouring O"}}, "mean_isomer_shift_mm_per_s": 8.49}, "structure": {"cell": {"a": 12.34, "b": 7.111, "c": 15.079, "beta": 95.82}, "sites": [["K", "8f", 0.0283, 0.1207, 0.3844], ["Sb", "8f", 0.1768, 0.3687, 0.937], ["Sb", "8f", 0.2483, 0.3728, 0.2533], ["P", "8f", 0.1011, 0.3872, 0.6061], ["O", "8f", 0.0149, 0.3672, 0.9381], ["O", "8f", 0.1111, 0.4495, 0.1736], ["O", "8f", 0.1278, 0.199, 0.6538], ["O", "8f", 0.1617, 0.1806, 0.8421], ["O", "8f", 0.166, 0.4222, 0.3548], ["O", "8f", 0.1667, 0.1668, 0.0284], ["O", "8f", 0.1757, 0.4212, 0.5322], ["O", "8f", 0.1843, 0.1218, 0.2473]], "relaxed_in": "r²SCAN", "starting_structure": "a calculated one from the Materials Project"}, "ground_state": {"method": "r²SCAN", "program": "dft", "energy_above_hull_meV_per_atom": 0, "magnetic_order": "none"}, "notes_on_the_results": {"notes": ["By Löwdin's projections, Sb1's valence shell holds 0.97 s and 1.72 p electrons, of which the p orbital along the axis of Vzz holds 0.58 electrons, and the two across it 0.57 each on average; Sb2's valence shell holds 0.96 s and 1.73 p electrons, of which the p orbital along the axis of Vzz holds 0.57 electrons, and the two across it 0.58 each on average. These counts move charge from anions to cations, so they compare only between sites with like neighbours, and to about 0.03 electron. In our tests an imbalance of under 0.2 electron followed the gradient poorly. In a few test crystals an s electron was worth about −19 mm/s of shift, and a p electron +1.", "The remaining notes are on the crystal's structure and ground state.", "The crystal's relaxation began in space group Cc with 48 atoms in the primitive cell, and ended within 0.03 Å of the higher symmetry of space group C2/c."]}, "run_times": {"this_property": ["r²SCAN single point with electric field gradients (48 atoms, 72 k-points): 17 s on 16 vCPUs (AMD EPYC).", "r²SCAN single point (48 atoms, 72 k-points): 59 s on 16 vCPUs (Intel Xeon).", "Together these used 20 vCPU-minutes."]}}